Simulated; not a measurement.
{"formula": "La12MgGe5", "space_group": "Immm", "property": "electric field gradients and quadrupole couplings", "method": {"name": "r²SCAN", "program": "dft", "known_error": "In our tests on 74 crystals, none a known magnet or with a U, 83 quadrupole couplings lay typically 10% from the measured ones, but small ones can be far off, and in four salts with nearly degenerate d orbitals Fe's Mössbauer splittings were mostly 1.6 to 3 times too large."}, "notes": ["The gradients are for atoms at rest. Vzz is the tensor's principal value of largest size. A coupling is the size of eQVzz/h, for the isotope's tabulated quadrupole moment Q (Stone, IAEA, INDC(NDS)-0833, 2021). A site's number counts its element's sites in the structure's order.", "The gradients are those of the magnetic state, whose order, uneven filling of the orbitals or slight distortion can give a site a gradient or an asymmetry that the structure's symmetry forbids. Where it makes a site's atoms differ, the largest is given. An NQR line leaves out the hyperfine field of that order, which would split it."], "caution": "Some of these results are doubtful; see the notes after them.", "values": {"sites": {"La1": {"Vzz_1e21_V_per_m2": 12.7, "asymmetry": 0.45, "Vzz_axis": "along a", "isotope": "139La", "quadrupole_coupling_size_MHz": 63.1, "highest_NQR_line_MHz": 13.2}, "La2": {"Vzz_1e21_V_per_m2": -7.05, "asymmetry": 0.98, "isotope": "139La", "quadrupole_coupling_size_MHz": 35.1, "highest_NQR_line_MHz": 6.74}, "La3": {"Vzz_1e21_V_per_m2": -9.54, "asymmetry": 0.67, "Vzz_axis": "towards a neighbouring Ge", "isotope": "139La", "quadrupole_coupling_size_MHz": 47.5, "highest_NQR_line_MHz": 9.7}, "Mg": {"Vzz_1e21_V_per_m2": -0.08, "asymmetry": 0.53, "isotope": "25Mg", "quadrupole_coupling_size_MHz": 0.393, "highest_NQR_line_MHz": 0.112}, "Ge1": {"Vzz_1e21_V_per_m2": -4.94, "asymmetry": 0.8, "isotope": "73Ge", "quadrupole_coupling_size_MHz": 23.4, "highest_NQR_line_MHz": 3.69}, "Ge2": {"Vzz_1e21_V_per_m2": 10.6, "asymmetry": 0.08, "isotope": "73Ge", "quadrupole_coupling_size_MHz": 50.3, "highest_NQR_line_MHz": 8.38}, "Ge3": {"Vzz_1e21_V_per_m2": -6.62, "asymmetry": 0.96, "isotope": "73Ge", "quadrupole_coupling_size_MHz": 31.4, "highest_NQR_line_MHz": 4.82}}}, "structure": {"cell": {"a": 10.102, "b": 10.419, "c": 10.889}, "sites": [["La", "8l", 0, 0.1987, 0.2653], ["La", "8m", 0.2942, 0, 0.1781], ["La", "8n", 0.2332, 0.3237, 0], ["Mg", "2a", 0, 0, 0], ["Ge", "2c", 0.5, 0.5, 0], ["Ge", "4h", 0, 0.3723, 0.5], ["Ge", "4j", 0.5, 0, 0.3838]], "relaxed_in": "r²SCAN", "starting_structure": "a calculated one from the Alexandria database"}, "ground_state": {"method": "r²SCAN", "program": "dft", "energy_above_hull_meV_per_atom": 98, "magnetic_order": "ferromagnetic", "kind_of_order_is_decided_in_this_method": false}, "notes_on_the_results": {"notes": ["At Mg, Ge1, Ge2 and Ge3, a coarser mesh of k-points may change the gradient by up to a quarter, or by 0.04 × 10²¹ V/m² where it is small.", "Where the asymmetry is near 1, Vzz's sign and axis say little.", "The remaining notes are on the crystal's structure and ground state.", "The magnetic order is undecided, since the lowest states are too close to rank with confidence. DFT often gives a metal weak moments that the real one lacks, so this one's may not be real."]}, "run_times": {"this_property": ["r²SCAN single point with electric field gradients, 2 runs (18 atoms, spin-polarised): 1.9 min (192 k-points) and 3.9 min (7×7×7 k-mesh) on 16 vCPUs (Intel Xeon)."]}}